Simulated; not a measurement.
{"formula": "ScPd2Ga", "space_group": "Fm-3m", "property": "surface energy and work function", "of": {"face": "(1 0 0)", "termination": "half a plane of Pd, with ScGa at 1.58 Å beneath it as cut"}, "method": {"name": "r²SCAN on a slab", "program": "dft", "known_error": "In our r²SCAN tests, work functions were 0.2 eV too low on average and up to 0.7 (37 faces of 16 crystals), and five elements' mean surface energies within 21% of measurement; compounds' are untested."}, "notes": ["The surface stress is rough: in our test on one face of a metal, it went from 0.8 to 1.9 N/m with the mesh and the thickness.", "The cut leaves half of one plane on each side, and a face that ends in a whole plane can have very different values.", "The cut breaks 19.9 Pd–Ga (2.74 Å), 19.9 Pd–Pd (3.17 Å), 19.9 Sc–Pd (2.74 Å) and 10.0 Sc–Ga (3.17 Å) bonds per nm², for the two new faces together.", "The slab is bare and stoichiometric. A learned potential (PET-OMat) chose its cut and starting positions, from which r²SCAN relaxed it. A reconstruction may have been missed, and no other thickness was tried."], "caution": "The crystal's structure or ground state is in some doubt; see the notes after the results.", "values": {"surface_energy_J_per_m2": 1.59, "work_function_eV": 4.2, "tensile_surface_stress_averaged_over_directions_N_per_m": 1.6, "outer_atoms_move_out_from_slab_middle_A": {"Pd": {"least": -0.32, "greatest": -0.19}}}, "structure": {"cell": {"a": 6.336}, "sites": [["Sc", "4a", 0, 0, 0], ["Pd", "8c", 0.25, 0.25, 0.25], ["Ga", "4b", 0.5, 0.5, 0.5]], "relaxed_in": "r²SCAN", "starting_structure": "a measured one from the Crystallography Open Database", "slab": {"atoms": 40, "thickness_A": 15.8, "surface_cell": {"a": 4.48, "b": 8.96, "gamma": 90.0}}}, "ground_state": {"method": "r²SCAN", "program": "dft", "energy_above_hull_meV_per_atom": 0, "magnetic_order": "none"}, "notes_on_the_results": {"notes": ["Another cut of this face gives 1.61 J/m², as the mean of its two sides.", "The remaining notes are on the crystal's structure and ground state.", "Learned potentials relaxed some other structures of this formula and put them higher, and DFT didn't calculate them, so one may still be lower."]}, "run_times": {"this_property": ["The learned potential PET-OMat, first guess at the structure, which DFT may not use (4 atoms): 10 s on 4 vCPUs (AMD EPYC).", "The learned potential PET-OMat, screening and relaxations of candidate slabs, 3 runs (at most 112 atoms): from 31 s (1 face) to 88 s (8 faces) on 16 vCPUs (Intel Xeon), summing to 2.5 min.", "r²SCAN relaxation in a fixed cell, 6 runs (cell with vacuum): from 18 s (16 atoms, 81 k-points, 5 steps) to 64 s (40 atoms, 45 k-points, 5 steps) on 16 vCPUs (AMD EPYC), summing to 4.2 min.", "r²SCAN single point, 8 runs: from 17 s (16 atoms, 169 k-points, cell with vacuum) to 86 s (32 atoms, 91 k-points, cell with vacuum) on 16 vCPUs (AMD EPYC), summing to 5.0 min.", "r²SCAN single point, 3 runs (4 atoms): from 37 s (3,549 k-points) to 71 s (3,393 k-points) on 4 vCPUs (AMD EPYC), summing to 2.5 min.", "Together these used 3.3 vCPU-hours.", "These runs were for 6 cuts of its faces together."]}}